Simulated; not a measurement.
{"formula": "MgTiPt2Sb2", "space_group": "I-42d", "property": "orbital make-up of the electronic states", "method": {"name": "r²SCAN, with Löwdin's projections of the states", "program": "our DFT code", "known_error": "In our tests on 61 crystals, our DFT code and VASP agreed within 0.05 eV on a centre and 1 point on a share nine times in ten, but another choice of orbitals often changes a share by 10 to 60% of itself, and typically moves a centre by 0.1 eV, or by 0.3 for an early metal's d and 0.7 for a metal's p."}, "notes": ["Our DFT code projects the states on free atoms' orbitals, made orthogonal by Löwdin's method, and our own script averages over energy, so counts and shares are approximate.", "A shell's centre is the mean energy of the middle 80% of its filled states, over all its element's atoms, and its marks are the means around their 10% and 90% points. Its count includes its share of the bonds, so a formally empty shell has one too.", "Energies are from the valence-band top, and states are counted down to −12 eV, or −17 for Ti 3d, Sb 5s and Sb 5p. A shell may have gaps between its marks, so its centre is a mean and needn't be a level. Weight in a distant band can pull a mark far out, and the centre too.", "The shares of the highest filled and the lowest empty state are means over any states that are degenerate with them. Those within 0.3 eV can differ, since a flatter band nearby can outweigh that state.", "The rest of the states lies in shells that aren't named, such as most elements' outer s, or in no orbital, as between the atoms. Most metals' empty p shells aren't projected on, so their neighbours' counts and shares take in part of that weight.", "These states are calculated without spin–orbit coupling, which would split Pt 5d and Sb 5p."], "caution": "The crystal's structure or ground state is in some doubt; see the notes after the results.", "structure": {"cell": {"a": 6.231, "c": 12.527}, "sites": [["Mg", "4a", 0, 0, 0], ["Ti", "4b", 0, 0, 0.5], ["Pt", "8d", 0.2706, 0.25, 0.125], ["Sb", "8c", 0, 0, 0.2441]], "relaxed_in": "r²SCAN", "starting_structure": "a calculated one from the Open Quantum Materials Database"}, "values": {"filled_shells": {"Ti 3d": {"electrons_per_atom": 2.8, "centre_eV": -2.26, "lower_mark_eV": -5.5, "upper_mark_eV": -0.4}, "Pt 5d": {"electrons_per_atom": 9.1, "centre_eV": -4.28, "lower_mark_eV": -5.7, "upper_mark_eV": -2.5}, "Sb 5s": {"electrons_per_atom": 1.7, "centre_eV": -10.28, "lower_mark_eV": -11.4, "upper_mark_eV": -4.4}, "Sb 5p": {"electrons_per_atom": 3.8, "centre_eV": -3.89, "lower_mark_eV": -6.5, "upper_mark_eV": -1.0}}, "shares_within_0.3_eV_of_the_valence_band_top_percent": {"Ti 3d": 64, "Sb 5p": 16, "Pt 5d": 9, "Sb 5s": 1, "the rest": 10}, "shares_within_0.3_eV_of_the_conduction_band_bottom_percent": {"Ti 3d": 65, "Pt 5d": 11, "Sb 5s": 8, "Sb 5p": 8, "the rest": 8}, "shares_of_the_highest_filled_state_percent": {"Ti 3d": 82, "Pt 5d": 4, "Sb 5p": 3, "Sb 5s": 1, "the rest": 10}, "shares_of_the_lowest_empty_state_percent": {"Ti 3d": 62, "Sb 5s": 16, "Pt 5d": 6, "Sb 5p": 4, "the rest": 13}}, "ground_state": {"method": "r²SCAN", "program": "our DFT code", "energy_above_hull_meV_per_atom": 0, "magnetic_order": "none"}, "notes_on_the_results": {"notes": ["The remaining notes are on the crystal's structure and ground state.", "Without spin–orbit coupling, a narrow gap in r²SCAN of a compound of Sb, Te, Hg or Tl can be too wide as well as too narrow."]}, "run_times": {"this_property": ["Our DFT code, r²SCAN single point with density of states (12 atoms, 6×6×6 k-mesh, 10×10×10 k-mesh for the density of states): 42 s on 16 vCPUs (AMD EPYC)."]}}